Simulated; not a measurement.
{"formula": "Ni3SnS4", "space_group": "C2", "property": "lattice thermal conductivity", "of": {"temperature_K": 300}, "method": {"name": "harmonic phonons by finite displacements in r²SCAN", "program": "Our DFT code for the forces and phonopy 4.13 for the interpolation, with our own scripts for the force constants and sums", "known_error": "In our tests of r²SCAN, 11 of 136 crystals with a measured structure had an imaginary mode, and in 7 crystals whose lowest mode was at 20i to 73i cm⁻¹, VASP's lay within 9 cm⁻¹ of it."}, "notes": ["The electrons are smeared by 0.15 eV, which weakens any anomaly that comes from the Fermi surface.", "The k-points can move a metal's low modes far: in our tests a denser mesh raised one by half in one metal, and made a large imaginary one real in another.", "The spectrum is that of this magnetic state, and weak moments that the real metal lacks could hide an instability.", "Wavevectors q are in the reciprocal axes of the conventional cell.", "The values leave out spin–orbit coupling."], "caution": "Some of these results are doubtful; see the notes after them.", "structure": {"cell": {"a": 11.624, "b": 5.326, "c": 5.236, "beta": 116.05}, "sites": [["Ni", "2a", 0, 0, 0], ["Ni", "4c", 0.2389, 0.0097, 0.7422], ["Sn", "2b", 0, 0.5023, 0.5], ["S", "4c", 0.135, 0.7664, 0.9124], ["S", "4c", 0.1358, 0.2397, 0.3514]], "relaxed_in": "r²SCAN", "starting_structure": "a calculated one from the Open Quantum Materials Database"}, "values": {"conductivity_W_per_m_K": null}, "ground_state": {"method": "r²SCAN", "program": "our DFT code", "energy_above_hull_meV_per_atom": 92, "magnetic_order": "antiferromagnetic", "kind_of_order_is_decided_in_this_method": false}, "notes_on_the_results": {"notes": ["No conductivity was calculated, since the Boltzmann equation needs every phonon to be real.", "The imaginary modes weren't calculated again with more k-points, although too few can make one where the bands are steep.", "There are imaginary modes at 2 of the 6 wavevectors that were calculated. The lowest calculated mode is 50i cm⁻¹ at q = (1, 0, 1/2). It has 75% of its kinetic energy on Ni and 25% on S. Ni moves furthest. So in r²SCAN the crystal would distort at 0 K, but that functional can invent such a mode in a magnetic metal. In our test it gave a stable ferromagnet (hcp Co) a mode of about 250i cm⁻¹ in two codes, where PBEsol has a real one at 266 cm⁻¹.", "The remaining notes are on the crystal's structure and ground state.", "The crystal's relaxation began in space group I-42m with 8 atoms in the primitive cell, and didn't keep that symmetry.", "The magnetic order is undecided, since the lowest states are too close to rank with confidence. DFT often gives a metal weak moments that the real one lacks, so this one's may not be real.", "The ground state's bands, in r²SCAN, touch or overlap only slightly, and that functional can close a real gap."]}, "run_times": {"this_property": ["Our DFT code, r²SCAN single point, 115 runs (spin-polarised): from 42 s (16 atoms, 300 k-points) to 3.0 min (32 atoms, 150 k-points) on 16 vCPUs (AMD EPYC), summing to 3.3 h.", "phonopy, phonon spectrum and thermal properties from given force constants (8 atoms): 2 s on 4 vCPUs (Intel Xeon).", "phonopy, phonon density of states from given force constants (8 atoms): 1 s on 4 vCPUs (Intel Xeon).", "Together these used 53 vCPU-hours."]}}